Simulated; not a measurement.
{"formula": "KSrGeCl5", "space_group": "C2/c", "property": "orbital make-up of the electronic states", "method": {"name": "r²SCAN+rVV10, with Löwdin's projections of the states", "program": "our DFT code", "known_error": "In our tests on 61 crystals, our DFT code and VASP agreed within 0.05 eV on a centre and 1 point on a share nine times in ten, but another choice of orbitals often changes a share by 10 to 60% of itself, and typically moves a centre by 0.1 eV, or by 0.3 for an early metal's d and 0.7 for a metal's p."}, "notes": ["Our DFT code projects the states on free atoms' orbitals, made orthogonal by Löwdin's method, and our own script averages over energy, so counts and shares are approximate.", "A shell's centre is the mean energy of the middle 80% of its filled states, over all its element's atoms, and its marks are the means around their 10% and 90% points. Its count includes its share of the bonds, so a formally empty shell has one too.", "Energies are from the valence-band top, and states are counted down to −17 eV. A shell may have gaps between its marks, so its centre is a mean and needn't be a level. Weight in a distant band can pull a mark far out, and the centre too.", "The shares of the highest filled and the lowest empty state are means over any states that are degenerate with them. Those within 0.3 eV can differ, since a flatter band nearby can outweigh that state.", "The rest of the states lies in shells that aren't named, such as most elements' outer s, or in no orbital, as between the atoms. Most metals' empty p shells aren't projected on, so their neighbours' counts and shares take in part of that weight.", "The empty d shell of Sr is projected on for the shares, and not for the counts.", "The d shell of Sr is wide enough to take in part of the neighbours' states, so its weight in the filled states can be too high.", "The remaining notes are on the crystal's structure and ground state.", "The gap of a halide in r²SCAN+rVV10 is typically 25 to 35% too narrow, by our tests."], "structure": {"cell": {"a": 10.132, "b": 10.988, "c": 9.674, "beta": 113.2}, "sites": [["K", "4e", 0, 0.0839, 0.25], ["Sr", "4c", 0.25, 0.25, 0], ["Ge", "4e", 0, 0.4888, 0.25], ["Cl", "4e", 0, 0.8071, 0.25], ["Cl", "8f", 0.0144, 0.338, 0.0814], ["Cl", "8f", 0.2158, 0.0076, 0.0965]], "relaxed_in": "r²SCAN+rVV10", "starting_structure": "a calculated one from the Alexandria database"}, "values": {"filled_shells": {"K 3p": {"electrons_per_atom": 6.0, "centre_eV": -12.12, "lower_mark_eV": -12.2, "upper_mark_eV": -12.1}, "Ge 4s": {"electrons_per_atom": 1.9, "centre_eV": -5.4, "lower_mark_eV": -9.8, "upper_mark_eV": -0.1}, "Ge 4p": {"electrons_per_atom": 1.6, "centre_eV": null, "lower_mark_eV": null, "upper_mark_eV": -1.3}, "Cl 3p": {"electrons_per_atom": 5.6, "centre_eV": -2.05, "lower_mark_eV": -3.5, "upper_mark_eV": -1.1}}, "shares_within_0.3_eV_of_the_valence_band_top_percent": {"Cl 3p": 67, "Ge 4s": 24, "Ge 4p": 7, "Sr 4d": 1, "the rest": 2}, "shares_within_0.3_eV_of_the_conduction_band_bottom_percent": {"Ge 4p": 61, "Cl 3p": 15, "Sr 4d": 10, "Ge 4s": 1, "the rest": 14}, "shares_of_the_highest_filled_state_percent": {"Cl 3p": 68, "Ge 4s": 24, "Ge 4p": 6, "Sr 4d": 1, "the rest": 1}, "shares_of_the_lowest_empty_state_percent": {"Ge 4p": 57, "Sr 4d": 18, "Cl 3p": 12, "Ge 4s": 1, "the rest": 12}}, "ground_state": {"method": "r²SCAN+rVV10", "program": "our DFT code", "energy_above_hull_meV_per_atom": 102, "magnetic_order": "none"}, "notes_on_the_results": {"notes": ["Part of Ge 4p lies far down, among the s bands, which pull its lower mark down to −14.6 eV, and can pull its centre too, which comes out at −4.54 eV, so neither is given as a value.", "The highest energy at which K 3p holds most of the states is −12.07 eV, and the next band begins 4.80 eV above that."]}, "run_times": {"this_property": ["Our DFT code, r²SCAN+rVV10 single point with density of states, 2 runs (16 atoms, 48 k-points, 448-point k-mesh for the density of states): 77 to 96 s each on 16 vCPUs (Intel Xeon).", "Of these, the runs added for the analysis of the shells (methods run: r²SCAN+rVV10) used 26 vCPU-minutes.", "Of these, the runs added for the analysis of the band edges (methods run: r²SCAN+rVV10) used 21 vCPU-minutes.", "A calculation may also rest on runs that weren't added for it."]}}